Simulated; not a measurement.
{"conductor": "CuAl2 (θ phase)", "space_group": "I4/mcm (140)", "shape": "a free-standing (110) film with both faces ending in Al that, as cut, lies 1.35 Å above the next layer, of Al", "atoms_in_the_bare_cut's_repeat": "Al30Cu14", "cover_on_the_upper_face": "F", "nominal_thickness_nm_at_r²SCAN's_lattice": 3.11, "series": ["The (110) films of CuAl2 (θ phase) with both faces ending in Al that, as cut, lies 1.35 Å above the next layer, of Al, with F on the upper face", "Covers on the 3.11 nm (110) film of CuAl2 (θ phase) with both faces ending in Al that, as cut, lies 1.35 Å above the next layer, of Al"], "about": "The ballistic conductance counts the channels that are open along the current, with the atoms at rest. It's the most that this perfect periodic structure could pass, with ideal contacts, and isn't a resistivity: a real line conducts far less once it's longer than a mean free path, and roughness can scatter its surface's states most.", "method": "Plane-wave PAW DFT in VASP, in r²SCAN, PBEsol and RPBE, at 450 eV, with the datasets F, Al and Cu, about 13 Å of vacuum and no dipole correction. The structure is r²SCAN's, and in PBEsol and RPBE it's scaled evenly to that method's own bulk volume, without being relaxed again. The self-consistent run, which gives the work function, has a Gaussian smearing of 0.06 eV, and k-points that span 60 Å or more. In its fixed potential we took the bands and their slopes at 240 k-points in r²SCAN. Our own script then continued each level linearly across its cell of that mesh, found the chemical potential at 300 K, and averaged the number of open channels over the electrons' energies. The bulk's values are calculated likewise, along the same direction. The nominal thickness is that of a layer that holds the conductor's atoms at the bulk's mean volume for an atom. The adsorption energy is over the bare film and half of a molecule of F2, at 0 K and with no zero-point energy, so a negative one binds. 1 fΩ m² is 10⁻¹⁵ Ω m², and one quantum is 77.5 µS.", "structure_found_by": "It's a flat cut through the crystal. It keeps r²SCAN's bulk lattice along its plane, in the shortest repeat. PBEsol relaxed all its atoms, both as cut and from a shaken start with no symmetry. The shaken one ended no lower, to within 12 meV, so r²SCAN then relaxed the other. Longer repeats and other packings weren't searched, so it needn't be the lowest form, and a real film might reconstruct or break up. One F atom in each repeat was then set on the upper face at 6 places in turn, and the whole film was shaken and relaxed in PBEsol. Those ended up to 0.39 eV apart, and r²SCAN relaxed the lowest, in any symmetry that it nearly had and that cost it no energy. Other coverages, other orders and starts beneath the face weren't tried. The cover has one atom in each repeat of the bare film, or 4.9 per nm². It's perfectly ordered, so it changes the bands but scatters nothing. Its atoms lie 4.8 Å apart, in rows that are 4.2 Å apart and run at 0° to [001] and 61° to [1-1-1]. r²SCAN's relaxation has 0.1 eV of smearing, and k-points that span 40 Å or more. With those it also tried a start with parallel moments and one with mixed signs. No moment of 0.1 μB stayed that lowers the cell by 3 meV, so the final runs start with no spin.", "tests": "Our sums gave free electrons' exact conductance within 1% in one, two and three dimensions, but they can miscount at a node or a small gap, usually upwards, unless the mesh there is very fine. Several metals' bulk conductances are within about 1% of those that a second code, our DFT code, gave by another method, and CoSi's and CuAl2's within 3%. A finer mesh moved most tested bulks' by at most about 1%. In seven films, of Cu, Ru, Mo, NiAl, MoP, CoSi and NbAs, a cutoff of 600 eV, 5 Å more vacuum, denser k-points or a finer mesh for the bands moved r²SCAN's conductance by at most 1.1%, its excess energy by 0.4% and its work function by 0.03 eV (0.7%). ", "lab_check": "The conductance hasn't been checked against measurements. The work functions missed our check, on 24 clean faces of ten elements, in films of 1.5 nm or more, against Derry, Kern and Worth's recommended values (as arXiv:1902.07811 quotes them). On average r²SCAN's were 0.28 eV (5.9%) off, PBEsol's 0.20 eV (4.2%) and RPBE's 0.41 eV (8.7%), mostly too low, where our mark was 5%. Their changes between faces were 38 to 43% off, against a mark of 35%, though about 89% had the right sign.", "results": {"r²SCAN": {"ballistic_conductance_along": {"[001]": {"in_quanta_of_2e2_over_h_per_nm_of_width": 27.1, "per_area_of_the_cross_section_per_fOhm_m2": 0.675, "the_bulk's_per_fOhm_m2": 1.11, "over_the_bulk's": 0.605, "over_the_bare_film's": 0.766, "quanta_with_the_chemical_potential_shifted_by_eV": {"-0.2": 26.4, "-0.1": 27.1, "+0.1": 27.4, "+0.2": 26.9}, "conductivity_over_the_bulk's_if_all_states_had_one_lifetime": 0.458}, "[1-1-1]": {"in_quanta_of_2e2_over_h_per_nm_of_width": 27.1, "per_area_of_the_cross_section_per_fOhm_m2": 0.675, "the_bulk's_per_fOhm_m2": 0.955, "over_the_bulk's": 0.706, "over_the_bare_film's": 0.856, "quanta_with_the_chemical_potential_shifted_by_eV": {"-0.2": 25.3, "-0.1": 26.3, "+0.1": 27.5, "+0.2": 26.7}, "conductivity_over_the_bulk's_if_all_states_had_one_lifetime": 0.554}}, "density_of_states_at_the_chemical_potential_per_eV_and_atom_of_the_conductor": 0.302, "the_bulk's_density_of_states": 0.309, "mean_of_the_two_faces'_work_functions_eV": 4.29, "adsorption_energy_eV_per_atom": -4.85}, "PBEsol": {"lengths_scaled_by": 1.0025, "ballistic_conductance_along": {"[001]": {"in_quanta_of_2e2_over_h_per_nm_of_width": 27.8, "per_area_of_the_cross_section_per_fOhm_m2": 0.691, "the_bulk's_per_fOhm_m2": 1.14, "over_the_bulk's": 0.605, "over_the_bare_film's": 0.764, "quanta_with_the_chemical_potential_shifted_by_eV": {"-0.2": 27.5, "-0.1": 27.8, "+0.1": 28.4, "+0.2": 26.9}, "conductivity_over_the_bulk's_if_all_states_had_one_lifetime": 0.455}, "[1-1-1]": {"in_quanta_of_2e2_over_h_per_nm_of_width": 27.9, "per_area_of_the_cross_section_per_fOhm_m2": 0.694, "the_bulk's_per_fOhm_m2": 0.983, "over_the_bulk's": 0.706, "over_the_bare_film's": 0.848, "quanta_with_the_chemical_potential_shifted_by_eV": {"-0.2": 26.7, "-0.1": 27.6, "+0.1": 28.4, "+0.2": 26.9}, "conductivity_over_the_bulk's_if_all_states_had_one_lifetime": 0.561}}, "density_of_states_at_the_chemical_potential_per_eV_and_atom_of_the_conductor": 0.318, "the_bulk's_density_of_states": 0.327, "mean_of_the_two_faces'_work_functions_eV": 4.33, "adsorption_energy_eV_per_atom": -4.58}, "RPBE": {"lengths_scaled_by": 1.0202, "ballistic_conductance_along": {"[001]": {"in_quanta_of_2e2_over_h_per_nm_of_width": 27.8, "per_area_of_the_cross_section_per_fOhm_m2": 0.68, "the_bulk's_per_fOhm_m2": 1.13, "over_the_bulk's": 0.602, "over_the_bare_film's": 0.768, "quanta_with_the_chemical_potential_shifted_by_eV": {"-0.2": 27.1, "-0.1": 27.8, "+0.1": 27.8, "+0.2": 26.2}, "conductivity_over_the_bulk's_if_all_states_had_one_lifetime": 0.45}, "[1-1-1]": {"in_quanta_of_2e2_over_h_per_nm_of_width": 27.8, "per_area_of_the_cross_section_per_fOhm_m2": 0.679, "the_bulk's_per_fOhm_m2": 0.971, "over_the_bulk's": 0.7, "over_the_bare_film's": 0.847, "quanta_with_the_chemical_potential_shifted_by_eV": {"-0.2": 27.2, "-0.1": 27.9, "+0.1": 27.8, "+0.2": 26.6}, "conductivity_over_the_bulk's_if_all_states_had_one_lifetime": 0.555}}, "density_of_states_at_the_chemical_potential_per_eV_and_atom_of_the_conductor": 0.327, "the_bulk's_density_of_states": 0.335, "mean_of_the_two_faces'_work_functions_eV": 4.25, "adsorption_energy_eV_per_atom": -4.35}}, "agreement_on_the_conductance_per_area": {"[001]": {"range_across_methods_as_percent_of_their_mean": 2, "it_is": "below the bulk's in every method"}, "[1-1-1]": {"range_across_methods_as_percent_of_their_mean": 3, "it_is": "below the bulk's in every method"}}, "inside_the_film": {"about": "In r²SCAN. The shares of the conductance along [001] weigh each state by its projections on the atoms' spheres, which favour d orbitals.", "layers": 29, "spacings_of_the_top_layers_in_the_bulk_and_here_A": [[1.349, 1.452], [0.77, 0.634], [0.77, 0.826]], "the_cover": {"atoms_per_nm2": 4.9, "height_over_the_conductor's_highest_atom_A": 1.11, "bonds_within_1.25_times_its_shortest_A": {"Al": [1.85, 1.85]}, "percent_of_the_conductance": 0.4}, "percent_of_the_conductance_by_layer_from_the_top": [["Al2", 2.0], ["Al", 1.2], ["Cu2", 6.2], ["Al", 1.2], ["Al2", 2.8], ["Al", 1.4], ["Cu2", 7.4], ["Al", 1.5], ["Al2", 3.2], ["Al", 1.5], ["Cu2", 8.0], ["Al", 1.6], ["Al2", 3.4], ["Al", 1.6], ["Cu2", 8.0], ["Al", 1.7], ["Al2", 3.6], ["Al", 1.7], ["Cu2", 8.2], ["Al", 1.6], ["Al2", 3.3], ["Al", 1.6], ["Cu2", 8.0], ["Al", 1.7], ["Al2", 3.3], ["Al", 1.4], ["Cu2", 7.9], ["Al", 1.4], ["Al2", 3.3]], "surface_states": {"about": "States with over three quarters of their weight within 5 Å of the outermost atoms. We haven't tested which of them are topological.", "percent_of_the_conductance": 0, "percent_of_the_atoms_that_lie_there": 33}}, "structure_in_r²SCAN": {"repeat_A": [[4.7938, 0.0, 0.0], [2.3969, 4.2391, 0.0]], "currents'_directions": {"[001]": [1.0, 0.0, 0.0], "[1-1-1]": [0.492, -0.87, 0.0]}, "atoms_A": [["Al", 2.435, 3.441, 7.485], ["Al", 2.442, 0.714, 7.485], ["Al", 4.836, 2.077, 8.738], ["Cu", 6.034, 4.197, 9.628], ["Cu", 3.637, 4.197, 9.622], ["Al", 2.439, 2.077, 10.33], ["Al", 4.836, 3.422, 11.73], ["Al", 0.042, 0.733, 11.73], ["Al", 2.439, 2.077, 13.055], ["Cu", 3.637, 4.197, 13.84], ["Cu", 6.034, 4.197, 13.841], ["Al", 4.836, 2.077, 14.607], ["Al", 2.438, 3.425, 15.961], ["Al", 2.439, 0.73, 15.961], ["Al", 4.836, 2.077, 17.308], ["Cu", 6.034, 4.197, 18.08], ["Cu", 3.637, 4.197, 18.079], ["Al", 2.439, 2.077, 18.847], ["Al", 4.837, 3.427, 20.205], ["Al", 0.04, 0.728, 20.205], ["Al", 2.439, 2.077, 21.554], ["Cu", 3.637, 4.197, 22.331], ["Cu", 6.034, 4.197, 22.331], ["Al", 4.836, 2.077, 23.109], ["Al", 2.437, 3.429, 24.459], ["Al", 2.441, 0.726, 24.459], ["Al", 4.836, 2.077, 25.81], ["Cu", 6.034, 4.197, 26.585], ["Cu", 3.637, 4.197, 26.588], ["Al", 2.439, 2.077, 27.356], ["Al", 4.838, 3.425, 28.709], ["Al", 0.039, 0.73, 28.709], ["Al", 2.439, 2.077, 30.06], ["Cu", 3.637, 4.197, 30.837], ["Cu", 6.034, 4.197, 30.827], ["Al", 4.836, 2.077, 31.59], ["Al", 2.426, 3.431, 32.944], ["Al", 2.452, 0.723, 32.944], ["Al", 4.836, 2.077, 34.256], ["Cu", 6.034, 4.197, 35.087], ["Cu", 3.637, 4.197, 35.076], ["Al", 2.439, 2.077, 35.716], ["Al", 4.801, 3.375, 37.168], ["Al", 0.077, 0.78, 37.168], ["F", 1.24, 4.197, 38.278]]}, "run_times": ["r²SCAN relaxation of a bulk crystal, in VASP, 4 runs (1 to 6 atoms): 12 to 274 s each on 16 vCPUs (AMD EPYC).", "r²SCAN bands of a bulk crystal, in VASP (6 atoms): 454 s on 32 vCPUs (AMD EPYC).", "PBEsol relaxation of a bulk crystal, in VASP, 4 runs (1 to 6 atoms): 6 to 126 s each on 16 vCPUs (AMD EPYC).", "PBEsol bands of a bulk crystal, in VASP (6 atoms): 163 s on 32 vCPUs (AMD EPYC).", "RPBE relaxation of a bulk crystal, in VASP, 4 runs (1 to 6 atoms): 6 to 134 s each on 16 vCPUs (AMD EPYC).", "RPBE bands of a bulk crystal, in VASP (6 atoms): 176 s on 32 vCPUs (Intel Xeon).", "PBEsol relaxation of a film, in VASP, 9 runs (44 to 45 atoms): 857 to 10,039 s each on 32 vCPUs (AMD EPYC, Intel Xeon).", "r²SCAN relaxation of a film, in VASP, 2 runs (44 to 45 atoms): 2,324 to 10,421 s each on 32 vCPUs (AMD EPYC).", "r²SCAN single point of a film, in VASP, 5 runs (44 to 45 atoms): 2,520 to 17,142 s each on 32 vCPUs (AMD EPYC, Intel Xeon).", "r²SCAN bands of a film, in VASP, 2 runs (44 to 45 atoms): 9,431 to 14,489 s each on 32 vCPUs (Intel Xeon).", "r²SCAN single point of a bulk crystal, in VASP, 2 runs (1 to 6 atoms): 20 to 382 s each on 16 vCPUs (AMD EPYC).", "PBEsol bands of a film, in VASP, 2 runs (44 to 45 atoms): 3,597 to 8,253 s each on 32 vCPUs (AMD EPYC).", "PBEsol single point of a bulk crystal, in VASP, 2 runs (1 to 6 atoms): 5 to 424 s each on 16 vCPUs (AMD EPYC).", "RPBE bands of a film, in VASP, 2 runs (44 to 45 atoms): 4,762 to 6,829 s each on 32 vCPUs (AMD EPYC).", "RPBE single point of a bulk crystal, in VASP, 2 runs (1 to 6 atoms): 37 to 441 s each on 16 vCPUs (AMD EPYC).", "PBEsol relaxation of a film, in VASP, which ended unfinished (45 atoms): 12,292 s on 32 vCPUs (Intel Xeon).", "r²SCAN relaxation of a molecule, in VASP, 2 runs (2 atoms): 22 to 31 s each on 16 vCPUs (AMD EPYC).", "r²SCAN single point of a molecule, in VASP (2 atoms): 42 s on 16 vCPUs (AMD EPYC).", "PBEsol single point of a film, in VASP (44 atoms): 1,086 s on 32 vCPUs (AMD EPYC).", "PBEsol relaxation of a molecule, in VASP, 2 runs (2 atoms): 6 to 47 s each on 16 vCPUs (AMD EPYC).", "PBEsol single point of a molecule, in VASP (2 atoms): 12 s on 16 vCPUs (AMD EPYC).", "RPBE single point of a film, in VASP (44 atoms): 1,443 s on 32 vCPUs (AMD EPYC).", "RPBE relaxation of a molecule, in VASP, 2 runs (2 atoms): 8 to 17 s each on 16 vCPUs (AMD EPYC).", "RPBE single point of a molecule, in VASP (2 atoms): 12 s on 16 vCPUs (AMD EPYC)."]}